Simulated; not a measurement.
{"formula": "Ba3Rh2O9", "space_group": "R-3c", "property": "infrared spectrum", "method": {"name": "r²SCAN, from the harmonic vibrations at Γ and the Born charges, with those charges from Berry phases, and with the electronic permittivity in HSE06", "program": "dft", "known_error": "In our tests of r²SCAN on 200 measured infrared and Raman lines of 41 crystals, half of the frequencies were within 1.6% and nine in ten within 7%, soft ones worst, but no intensity was compared with a measurement; none of those tests was on a magnet."}, "notes": ["In our tests HSE06's electronic permittivity was 5% below the measured one in MnO, and 7 to 25% below PBEsol+U's in four oxides.", "By symmetry, the optical modes are 6A1g + 14Eg, seen in Raman spectra alone; 7A2u + 13Eu, seen in infrared spectra alone; and 6A1u + 8A2g, seen in neither.", "Only a few kinds of bond are examined in naming a mode's motion, so it may also stretch others.", "The lines are at their harmonic, transverse frequencies. Stability away from Γ wasn't calculated. Intensities are areas, averaged over directions and for a mole of the formula as it's written. A relative one has the largest as 100, and is null where symmetry forbids the line. Brackets give the direction of the field that is absorbed. Only the main shares of the kinetic energy are given.", "The remaining notes are on the crystal's structure and ground state.", "r²SCAN can choose the wrong magnetic order, or give one to a crystal that really has none."], "caution": "The crystal's structure or ground state is in some doubt; see the notes after the results.", "structure": {"cell": {"a": 10.002, "c": 13.884}, "sites": [["Ba", "18e", 0.3337, 0, 0.25], ["Rh", "12c", 0, 0, 0.1494], ["O", "18e", 0.851, 0, 0.25], ["O", "36f", 0.0007, 0.1625, 0.4132]], "relaxed_in": "r²SCAN", "starting_structure": "a calculated one from the Alexandria database"}, "values": {"infrared_active_lines": 20, "strongest_line_cm-1": 662, "its_intensity_km_per_mol": 2781, "total_intensity_km_per_mol": 8392, "highest_polar_longitudinal_frequency_cm-1": 727, "lines": [{"frequency_cm-1": 66, "symmetry": "Eg", "relative_intensity": null, "raman_active": true, "kinetic_energy": "Ba 98%"}, {"frequency_cm-1": 75, "symmetry": "A2g", "relative_intensity": null, "raman_active": false, "kinetic_energy": "Ba 54%, Rh 32%"}, {"frequency_cm-1": 76, "symmetry": "Eu (⊥ c)", "relative_intensity": 0, "raman_active": false, "kinetic_energy": "Ba 99%"}, {"frequency_cm-1": 79, "symmetry": "A2u (∥ c)", "relative_intensity": 3, "raman_active": false, "kinetic_energy": "Ba 73%, Rh 19%"}, {"frequency_cm-1": 90, "symmetry": "Eg", "relative_intensity": null, "raman_active": true, "kinetic_energy": "Ba 74%, Rh 19%"}, {"frequency_cm-1": 90, "symmetry": "A1g", "relative_intensity": null, "raman_active": true, "kinetic_energy": "Ba 99%"}, {"frequency_cm-1": 95, "symmetry": "Eu (⊥ c)", "relative_intensity": 0, "raman_active": false, "kinetic_energy": "Ba 88%"}, {"frequency_cm-1": 96, "symmetry": "A2u (∥ c)", "relative_intensity": 8, "raman_active": false, "kinetic_energy": "Ba 72%, Rh 16%"}, {"frequency_cm-1": 102, "symmetry": "A2g", "relative_intensity": null, "raman_active": false, "kinetic_energy": "Ba 73%, Rh 20%"}, {"frequency_cm-1": 109, "symmetry": "Eg", "relative_intensity": null, "raman_active": true, "kinetic_energy": "Ba 95%"}, {"frequency_cm-1": 115, "symmetry": "A2g", "relative_intensity": null, "raman_active": false, "kinetic_energy": "Ba 71%"}, {"frequency_cm-1": 122, "symmetry": "A1u", "relative_intensity": null, "raman_active": false, "kinetic_energy": "Ba 100%"}, {"frequency_cm-1": 124, "symmetry": "A2g", "relative_intensity": null, "raman_active": false, "kinetic_energy": "O 98%", "motion": "turns Rh₂O₉ groups"}, {"frequency_cm-1": 125, "symmetry": "Eu (⊥ c)", "relative_intensity": 42, "raman_active": false, "kinetic_energy": "Ba 47%, Rh 29%, O 24%"}, {"frequency_cm-1": 134, "symmetry": "Eg", "relative_intensity": null, "raman_active": true, "kinetic_energy": "Rh 51%, O 31%, Ba 18%", "motion": "shifts Rh₂O₉ groups"}, {"frequency_cm-1": 138, "symmetry": "Eu (⊥ c)", "relative_intensity": 0, "raman_active": false, "kinetic_energy": "O 48%, Rh 41%", "motion": "turns Rh₂O₉ groups"}, {"frequency_cm-1": 149, "symmetry": "Eg", "relative_intensity": null, "raman_active": true, "kinetic_energy": "Rh 46%, O 41%", "motion": "turns Rh₂O₉ groups"}, {"frequency_cm-1": 177, "symmetry": "A2u (∥ c)", "relative_intensity": 0, "raman_active": false, "kinetic_energy": "O 99%", "motion": "turns Rh₂O₉ groups"}, {"frequency_cm-1": 219, "symmetry": "Eg", "relative_intensity": null, "raman_active": true, "kinetic_energy": "O 100%", "motion": "bends Rh₂O₉ groups"}, {"frequency_cm-1": 222, "symmetry": "A1g", "relative_intensity": null, "raman_active": true, "kinetic_energy": "O 99%", "motion": "bends Rh₂O₉ groups"}, {"frequency_cm-1": 227, "symmetry": "Eu (⊥ c)", "relative_intensity": 3, "raman_active": false, "kinetic_energy": "O 98%", "motion": "bends Rh₂O₉ groups"}, {"frequency_cm-1": 232, "symmetry": "A1u", "relative_intensity": null, "raman_active": false, "kinetic_energy": "O 50%, Rh 49%", "motion": "bends Rh₂O₉ groups"}, {"frequency_cm-1": 244, "symmetry": "A1u", "relative_intensity": null, "raman_active": false, "kinetic_energy": "O 99%", "motion": "bends Rh₂O₉ groups"}, {"frequency_cm-1": 254, "symmetry": "A1g", "relative_intensity": null, "raman_active": true, "kinetic_energy": "Rh 57%, O 42%", "motion": "bends Rh₂O₉ groups"}, {"frequency_cm-1": 257, "symmetry": "Eu (⊥ c)", "relative_intensity": 0, "raman_active": false, "kinetic_energy": "O 63%, Rh 36%", "motion": "bends Rh₂O₉ groups"}, {"frequency_cm-1": 260, "symmetry": "Eg", "relative_intensity": null, "raman_active": true, "kinetic_energy": "O 78%, Rh 22%", "motion": "bends Rh₂O₉ groups"}, {"frequency_cm-1": 266, "symmetry": "A2u (∥ c)", "relative_intensity": 0, "raman_active": false, "kinetic_energy": "O 100%", "motion": "bends Rh₂O₉ groups"}, {"frequency_cm-1": 286, "symmetry": "A2g", "relative_intensity": null, "raman_active": false, "kinetic_energy": "O 100%", "motion": "bends Rh₂O₉ groups"}, {"frequency_cm-1": 302, "symmetry": "Eu (⊥ c)", "relative_intensity": 0, "raman_active": false, "kinetic_energy": "O 98%", "motion": "bends Rh₂O₉ groups"}, {"frequency_cm-1": 304, "symmetry": "Eg", "relative_intensity": null, "raman_active": true, "kinetic_energy": "O 91%", "motion": "bends Rh₂O₉ groups"}, {"frequency_cm-1": 317, "symmetry": "Eg", "relative_intensity": null, "raman_active": true, "kinetic_energy": "O 97%", "motion": "bends Rh₂O₉ groups"}, {"frequency_cm-1": 324, "symmetry": "Eu (⊥ c)", "relative_intensity": 2, "raman_active": false, "kinetic_energy": "O 95%", "motion": "bends Rh₂O₉ groups"}, {"frequency_cm-1": 342, "symmetry": "A2g", "relative_intensity": null, "raman_active": false, "kinetic_energy": "O 89%", "motion": "bends Rh₂O₉ groups"}, {"frequency_cm-1": 344, "symmetry": "A2u (∥ c)", "relative_intensity": 10, "raman_active": false, "kinetic_energy": "O 83%, Rh 17%", "motion": "bends Rh₂O₉ groups"}, {"frequency_cm-1": 346, "symmetry": "A1g", "relative_intensity": null, "raman_active": true, "kinetic_energy": "O 74%, Rh 26%", "motion": "bends Rh₂O₉ groups"}, {"frequency_cm-1": 364, "symmetry": "A1u", "relative_intensity": null, "raman_active": false, "kinetic_energy": "O 63%, Rh 37%", "motion": "bends Rh₂O₉ groups"}, {"frequency_cm-1": 407, "symmetry": "Eu (⊥ c)", "relative_intensity": 14, "raman_active": false, "kinetic_energy": "O 88%", "motion": "bends Rh₂O₉ groups"}, {"frequency_cm-1": 407, "symmetry": "Eg", "relative_intensity": null, "raman_active": true, "kinetic_energy": "O 92%", "motion": "bends Rh₂O₉ groups"}, {"frequency_cm-1": 444, "symmetry": "Eu (⊥ c)", "relative_intensity": 0, "raman_active": false, "kinetic_energy": "O 100%", "motion": "stretches Rh–O antisymmetrically"}, {"frequency_cm-1": 446, "symmetry": "Eg", "relative_intensity": null, "raman_active": true, "kinetic_energy": "O 100%", "motion": "stretches Rh–O antisymmetrically"}, {"frequency_cm-1": 471, "symmetry": "Eu (⊥ c)", "relative_intensity": 23, "raman_active": false, "kinetic_energy": "O 94%", "motion": "stretches Rh–O"}, {"frequency_cm-1": 478, "symmetry": "Eg", "relative_intensity": null, "raman_active": true, "kinetic_energy": "O 96%", "motion": "stretches Rh–O"}, {"frequency_cm-1": 485, "symmetry": "A2u (∥ c)", "relative_intensity": 72, "raman_active": false, "kinetic_energy": "O 83%, Rh 17%", "motion": "stretches Rh–O"}, {"frequency_cm-1": 500, "symmetry": "A2g", "relative_intensity": null, "raman_active": false, "kinetic_energy": "O 81%, Rh 19%", "motion": "stretches Rh–O"}, {"frequency_cm-1": 531, "symmetry": "A1g", "relative_intensity": null, "raman_active": true, "kinetic_energy": "O 91%", "motion": "stretches Rh–O symmetrically"}, {"frequency_cm-1": 542, "symmetry": "A1u", "relative_intensity": null, "raman_active": false, "kinetic_energy": "O 95%", "motion": "stretches Rh–O symmetrically"}, {"frequency_cm-1": 652, "symmetry": "Eg", "relative_intensity": null, "raman_active": true, "kinetic_energy": "O 84%, Rh 16%", "motion": "stretches Rh–O antisymmetrically"}, {"frequency_cm-1": 655, "symmetry": "A2u (∥ c)", "relative_intensity": 13, "raman_active": false, "kinetic_energy": "O 97%", "motion": "stretches Rh–O symmetrically"}, {"frequency_cm-1": 662, "symmetry": "Eu (⊥ c)", "relative_intensity": 100, "raman_active": false, "kinetic_energy": "O 82%, Rh 18%", "motion": "stretches Rh–O antisymmetrically"}, {"frequency_cm-1": 672, "symmetry": "A2g", "relative_intensity": null, "raman_active": false, "kinetic_energy": "O 96%", "motion": "stretches Rh–O symmetrically"}, {"frequency_cm-1": 681, "symmetry": "Eu (⊥ c)", "relative_intensity": 12, "raman_active": false, "kinetic_energy": "O 86%", "motion": "stretches Rh–O antisymmetrically"}, {"frequency_cm-1": 687, "symmetry": "Eg", "relative_intensity": null, "raman_active": true, "kinetic_energy": "O 82%, Rh 18%", "motion": "stretches Rh–O antisymmetrically"}, {"frequency_cm-1": 691, "symmetry": "A1u", "relative_intensity": null, "raman_active": false, "kinetic_energy": "O 92%", "motion": "stretches Rh–O symmetrically"}, {"frequency_cm-1": 714, "symmetry": "A1g", "relative_intensity": null, "raman_active": true, "kinetic_energy": "O 94%", "motion": "stretches Rh–O symmetrically"}]}, "ground_state": {"method": "r²SCAN", "program": "dft", "energy_above_hull_meV_per_atom": 0, "magnetic_order": "antiferromagnetic"}, "notes_on_the_results": {"notes": ["The Born charges, as means over directions and each element's atoms, are 3.10 for Ba, 3.74 for Rh and −1.86 for O. A line's dipole needn't follow from the mean Born charges, since their principal values run from −3.03 to −1.09 for O.", "The remaining notes are on the crystal's structure and ground state.", "Without a U, the gap in r²SCAN of a compound with moments on an open d shell can be several times too narrow.", "The ground state leaves out spin–orbit coupling, which is strong on Rh, and can change or remove the moments, and with them the order and any gap."]}, "run_times": {"this_property": ["r²SCAN finite-difference Γ-point phonons with their ground state (28 atoms, 54 k-points, spin-polarised): 17 min on 16 vCPUs (Intel Xeon).", "r²SCAN single point with Berry-phase polarisation, 15 runs (28 atoms, 5×5×5 k-mesh, spin-polarised): 30 s to 3.2 min each on 16 vCPUs (Intel Xeon), summing to 28 min.", "HSE06 single point (28 atoms, 3×3×3 k-mesh, spin-polarised): 2.4 min on 16 vCPUs (Intel Xeon).", "HSE06 DFPT permittivity and Born charges with their ground state (28 atoms, 3×3×3 k-mesh, further k-points of its own for the field's response, spin-polarised): 12 min on 32 vCPUs (Intel Xeon).", "Together these used 19 vCPU-hours."]}}